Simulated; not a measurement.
{"material": "amorphous SiO₂/largely crystalline HfO₂ with an oxide layer of 50% B and 50% Lu", "family": "dipole layers between amorphous silica and largely crystalline hafnia", "design": {"dopant": "B", "codopant": "Lu", "share": 50}, "added_cations_1e14_per_cm2": {"B": 3.63, "Lu": 3.63}, "method": "Learned potentials made this structure. NEP89 quenched the two films, and PET-MAD relaxed them, and then, with every mass set to 25 u, melted the middle of the stack at 5000 K, held it at 3200 K for 4.5 ps, cooled it to 1400 K in 9 ps and then to 100 K, and relaxed it. r²SCAN at 500 eV (PAW, Γ point, dipole correction) then relaxed it for up to 12 steps, towards 0.12 eV/Å. Atoms tagged 0 stayed where the potentials put them, and those tagged 2 moved as one body. The undoped stacks' and crystalline oxides' values were calculated beforehand in the DFT code, with the same PAW files. A threshold shift is the vacuum step of a blank, which is the same stack with a layer of HfO₂, less this stack's.", "check_against_measurements": "This method missed its check: for six elements, differences between mean shifts were 0.32 V off, where 0.25 was allowed and predicting no change gives 0.44. That supports a large change's direction, and not its size. The other quantities are unchecked. No measured shift was compared for B. No measured shift was compared for Lu.", "limits": "There is no silicon channel, gate metal or fixed charge, and the layer was put at the interface by hand. The potentials have no explicit long-range electrostatics. PET-MAD's energies favour large dipoles more than r²SCAN's do, so it probably exaggerates differences between layers. The slab's free faces can set its gap. The melt's height is fixed by an assumed volume for each oxide, which the added thickness mostly repeats.", "note": "This is one small glass. Its step scatters from glass to glass by 0.6 to 1.2 V, depending on the layer, so only the mean of many is a prediction. A state's shares are as the DFT code divides it among the atoms, and another division would give other shares.", "zero_of_the_shifts": "The blank only adds HfO₂ to HfO₂, which should shift nothing, yet its vacuum step lies 0.26 ± 0.05 V from that of the stack with no layer, for an unknown cause. So the zero of these shifts is unsure by about that much, and those from the blank were mostly more negative than the measured ones. This layer's mean shift is negative from the blank and positive from the stack with no layer, so the calculation doesn't show which way it moves a threshold.", "threshold_shift_of_all_cells_V": {"mean": -0.141, "standard_error": 0.079, "cells": 125, "mean_from_the_stack_with_no_layer": 0.133}, "r2SCAN": {"vacuum_step_hafnia_less_silica_eV": -1.587, "slab_gap_eV": 4.209, "highest_filled_state_shares": {"Si": 0.0, "O": 0.92, "Hf": 0.04, "B": 0.0, "Lu": 0.03}, "lowest_empty_state_shares": {"Si": 0.0, "O": 0.4, "Hf": 0.6, "B": 0.0, "Lu": 0.0}, "threshold_shift_V": -0.33, "largest_force_left_eV_per_angstrom": 0.115, "dopants": {"B": {"effective_coordination_number": 3.12, "oxygen_bond_angstrom": 1.397, "share_of_its_oxygens_on_Si": 0.0, "share_of_its_oxygens_on_Hf": 0.92}, "Lu": {"effective_coordination_number": 4.8, "oxygen_bond_angstrom": 2.153, "share_of_its_oxygens_on_Si": 0.25, "share_of_its_oxygens_on_Hf": 0.7}}, "Si_O_Si_bridges": 47, "oxygens_on_one_Si": 3, "O_O_bonds": 0}, "structure_from_the_learned_potentials": {"cell_angstrom": [10.5, 10.5, 29.0], "elements": "Si Si O O Si O Si O O O O O Si O O O Si O O O O Si O O Si O O O O O Si O O O O O O Si O O Si O O O Si O O O O O O Si O Si O O O Si O Si Si O Si Si Si Si Si O Si O Si O O O O Hf O Hf O O Hf O O Hf Hf Hf O Hf Hf O Hf O O O O O O O O Hf Hf O O O Hf Hf O Hf O O O O O Hf O O Hf Hf O O O Hf O O O O O Hf O O O Hf Hf O O O O Hf Hf Hf O O O O O O B O B O O O O Lu O O B Lu O B Lu O O Lu", "tags": "11101100101010010100111100111001100011101110011100100000011110100000011022212222111112112111122221212221221222112112221111211121112221221121212111111111111111111111", "positions_angstrom": [[9.841, 7.239, 11.669], [0.82, 4.506, 11.428], [9.524, 7.525, 10.114], [8.092, 8.083, 7.817], [0.217, 2.822, 9.1], [7.276, 6.236, 14.394], [3.524, 4.917, 7.843], [3.116, 3.634, 6.898], [2.144, 9.506, 10.432], [4.098, 6.416, 5.351], [3.986, 3.263, 11.468], [0.769, 2.7, 5.922], [1.575, 9.535, 11.978], [2.774, 8.664, 6.321], [2.64, 6.227, 7.484], [7.718, 1.695, 9.734], [5.498, 5.743, 5.983], [0.391, 4.224, 9.892], [1.29, 6.825, 5.395], [4.812, 10.078, 5.915], [4.759, 8.645, 10.344], [3.978, 4.774, 10.787], [10.366, 5.719, 11.99], [4.062, 0.597, 10.946], [6.309, 0.128, 6.109], [5.06, 5.32, 7.49], [5.994, 7.998, 12.715], [6.801, 6.788, 10.622], [3.22, 4.651, 9.364], [6.863, 2.955, 7.552], [2.055, 2.389, 6.878], [5.192, 2.07, 9.311], [4.322, 6.341, 11.487], [10.346, 6.828, 7.736], [1.585, 2.335, 8.436], [8.13, 5.674, 8.83], [0.656, 0.356, 12.288], [7.675, 2.461, 11.181], [6.219, 2.056, 11.801], [6.619, 6.899, 5.927], [10.418, 1.707, 11.767], [10.395, 1.648, 10.149], [7.876, 4.08, 10.92], [3.594, 10.123, 8.35], [2.75, 7.057, 6.09], [0.651, 3.093, 12.232], [5.573, 4.681, 10.101], [8.62, 7.639, 12.601], [6.418, 1.572, 5.35], [9.166, 7.465, 5.495], [5.707, 3.817, 16.222], [3.431, 10.082, 6.744], [10.021, 4.987, 5.985], [7.791, 7.989, 6.21], [2.642, 0.963, 6.38], [6.151, 4.342, 5.376], [6.517, 0.387, 7.694], [5.499, 7.506, 11.256], [0.645, 8.137, 12.074], [3.671, 9.842, 9.968], [4.84, 2.013, 10.9], [9.66, 3.036, 7.905], [7.078, 5.26, 10.06], [9.029, 7.041, 8.656], [10.364, 6.546, 6.125], [6.956, 3.012, 5.919], [6.589, 1.735, 8.58], [8.534, 3.008, 5.523], [9.867, 3.431, 6.33], [2.314, 5.12, 11.57], [7.34, 7.622, 13.613], [7.341, 9.453, 5.657], [5.986, 7.404, 23.644], [8.378, 9.153, 21.637], [3.178, 0.403, 23.591], [7.489, 10.055, 16.145], [5.657, 2.154, 21.833], [9.795, 0.4, 22.122], [5.985, 0.404, 23.644], [3.129, 9.154, 21.634], [8.01, 5.686, 19.489], [8.836, 1.867, 12.154], [1.652, 7.65, 16.187], [2.827, 2.169, 19.546], [10.495, 4.179, 17.957], [7.13, 9.153, 23.221], [4.176, 7.415, 19.911], [7.997, 2.176, 19.582], [4.544, 7.403, 22.117], [6.489, 2.137, 18.208], [2.708, 9.129, 19.604], [8.415, 1.269, 15.722], [5.663, 0.432, 16.22], [5.657, 5.653, 21.832], [3.128, 2.154, 21.635], [0.736, 0.4, 23.647], [3.128, 5.656, 21.635], [1.534, 4.403, 16.487], [8.426, 3.904, 23.596], [5.385, 3.931, 18.329], [1.882, 5.65, 23.222], [5.985, 3.904, 23.646], [0.406, 9.152, 21.834], [7.056, 7.485, 19.674], [7.131, 5.652, 23.222], [1.881, 2.151, 23.222], [8.958, 9.762, 17.611], [7.13, 2.152, 23.222], [0.736, 3.901, 23.65], [3.177, 3.903, 23.59], [4.005, 2.095, 17.854], [4.638, 7.217, 16.399], [8.378, 2.154, 21.638], [5.312, 7.496, 18.206], [3.116, 5.802, 14.352], [3.178, 7.404, 23.593], [9.794, 7.401, 22.122], [4.545, 3.904, 22.118], [4.168, 0.451, 20.032], [6.579, 9.141, 17.841], [9.446, 3.911, 19.865], [2.958, 6.16, 16.201], [0.406, 5.651, 21.835], [9.169, 2.113, 17.843], [0.772, 6.067, 18.488], [3.997, 9.258, 18.111], [0.405, 2.152, 21.837], [5.376, 0.368, 18.369], [4.176, 3.764, 20.006], [1.696, 0.458, 19.276], [0.738, 7.401, 23.647], [1.882, 9.15, 23.221], [9.794, 3.901, 22.123], [1.534, 3.639, 19.334], [8.427, 7.404, 23.597], [8.427, 0.402, 23.595], [9.529, 0.424, 19.9], [8.153, 9.199, 19.452], [4.545, 0.405, 22.119], [0.137, 0.475, 17.953], [5.656, 9.154, 21.831], [2.608, 2.545, 15.349], [8.378, 5.655, 21.637], [6.936, 0.301, 19.773], [7.564, 8.843, 14.663], [0.887, 8.59, 18.278], [8.84, 2.324, 16.432], [1.586, 7.478, 20.138], [1.188, 8.706, 16.86], [6.905, 3.981, 19.78], [3.816, 5.319, 17.931], [2.747, 9.063, 12.944], [9.055, 3.584, 16.03], [7.455, 5.078, 16.067], [0.978, 2.256, 17.124], [9.672, 7.465, 19.785], [0.521, 7.32, 19.173], [2.62, 6.943, 12.806], [8.906, 5.465, 17.721], [1.749, 3.035, 16.236], [2.579, 5.555, 19.62], [0.998, 9.97, 16.438], [6.429, 5.711, 17.987], [4.566, 2.176, 15.714]]}, "structure_after_r2SCAN": {"cell_angstrom": [10.5, 10.5, 29.0], "elements": "Si Si O O Si O Si O O O O O Si O O O Si O O O O Si O O Si O O O O O Si O O O O O O Si O O Si O O O Si O O O O O O Si O Si O O O Si O Si Si O Si Si Si Si Si O Si O Si O O O O Hf O Hf O O Hf O O Hf Hf Hf O Hf Hf O Hf O O O O O O O O Hf Hf O O O Hf Hf O Hf O O O O O Hf O O Hf Hf O O O Hf O O O O O Hf O O O Hf Hf O O O O Hf Hf Hf O O O O O O B O B O O O O Lu O O B Lu O B Lu O O Lu", "tags": "11101100101010010100111100111001100011101110011100100000011110100000011022212222111112112111122221212221221222112112221111211121112221221121212111111111111111111111", "positions_angstrom": [[9.792, 7.308, 11.69], [0.798, 4.563, 11.426], [9.475, 7.55, 10.124], [8.092, 8.083, 7.817], [0.223, 2.85, 9.101], [7.078, 6.506, 14.457], [3.524, 4.917, 7.843], [3.116, 3.634, 6.898], [2.108, 9.565, 10.432], [4.098, 6.416, 5.351], [3.955, 3.256, 11.444], [0.769, 2.7, 5.922], [1.539, 9.602, 11.976], [2.774, 8.664, 6.321], [2.64, 6.227, 7.484], [7.709, 1.698, 9.739], [5.498, 5.743, 5.983], [0.391, 4.262, 9.886], [1.29, 6.825, 5.395], [4.812, 10.078, 5.915], [4.685, 8.601, 10.292], [3.968, 4.783, 10.792], [10.359, 5.794, 11.983], [4.086, 0.581, 10.945], [6.309, 0.128, 6.109], [5.06, 5.32, 7.49], [5.957, 8.147, 12.636], [6.782, 6.794, 10.623], [3.217, 4.67, 9.366], [6.863, 2.955, 7.552], [2.055, 2.389, 6.878], [5.183, 2.077, 9.295], [4.336, 6.329, 11.54], [10.346, 6.828, 7.736], [1.585, 2.335, 8.436], [8.13, 5.674, 8.83], [0.647, 0.43, 12.305], [7.661, 2.475, 11.179], [6.202, 2.078, 11.786], [6.619, 6.899, 5.927], [10.393, 1.769, 11.785], [10.38, 1.702, 10.169], [7.865, 4.092, 10.923], [3.594, 10.123, 8.35], [2.75, 7.057, 6.09], [0.607, 3.165, 12.244], [5.563, 4.685, 10.109], [8.592, 7.722, 12.659], [6.418, 1.572, 5.35], [9.166, 7.465, 5.495], [5.296, 4.045, 16.257], [3.431, 10.082, 6.744], [10.021, 4.987, 5.985], [7.791, 7.989, 6.21], [2.642, 0.963, 6.38], [6.151, 4.342, 5.376], [6.517, 0.387, 7.694], [5.472, 7.52, 11.232], [0.596, 8.217, 12.063], [3.642, 9.846, 9.962], [4.834, 2.015, 10.881], [9.66, 3.036, 7.905], [7.067, 5.268, 10.054], [9.029, 7.041, 8.656], [10.364, 6.546, 6.125], [6.956, 3.012, 5.919], [6.589, 1.735, 8.58], [8.534, 3.008, 5.523], [9.867, 3.431, 6.33], [2.307, 5.145, 11.571], [7.258, 7.843, 13.611], [7.341, 9.453, 5.657], [5.522, 7.66, 23.68], [7.914, 9.409, 21.672], [2.714, 0.659, 23.627], [7.113, 10.278, 16.14], [5.193, 2.41, 21.869], [9.331, 0.656, 22.158], [5.521, 0.66, 23.68], [2.664, 9.411, 21.67], [7.541, 5.946, 19.538], [8.809, 1.891, 12.17], [1.179, 7.868, 16.207], [2.402, 2.412, 19.577], [10.041, 4.433, 18.005], [6.665, 9.409, 23.257], [3.719, 7.649, 19.921], [7.542, 2.436, 19.625], [4.08, 7.66, 22.153], [6.05, 2.397, 18.259], [2.259, 9.378, 19.639], [8.038, 1.494, 15.768], [5.298, 0.681, 16.248], [5.193, 5.909, 21.868], [2.664, 2.411, 21.671], [0.272, 0.656, 23.683], [2.664, 5.913, 21.671], [1.016, 4.659, 16.481], [7.962, 4.161, 23.632], [4.935, 4.184, 18.352], [1.417, 5.907, 23.258], [5.521, 4.161, 23.682], [-0.058, 9.408, 21.87], [6.602, 7.752, 19.724], [6.667, 5.909, 23.258], [1.417, 2.407, 23.258], [8.53, 10.008, 17.638], [6.666, 2.409, 23.258], [0.272, 4.158, 23.686], [2.712, 4.159, 23.626], [3.58, 2.322, 17.875], [4.137, 7.446, 16.475], [7.914, 2.411, 21.674], [4.876, 7.789, 18.237], [2.788, 5.912, 14.42], [2.714, 7.66, 23.629], [9.329, 7.657, 22.158], [4.081, 4.161, 22.154], [3.732, 0.714, 20.063], [6.169, 9.381, 17.841], [8.985, 4.171, 19.915], [2.483, 6.364, 16.237], [-0.058, 5.908, 21.871], [8.712, 2.355, 17.899], [0.327, 6.315, 18.529], [3.57, 9.526, 18.156], [-0.059, 2.408, 21.873], [4.957, 0.618, 18.39], [3.729, 4.012, 20.04], [1.26, 0.706, 19.294], [0.273, 7.657, 23.683], [1.418, 9.406, 23.257], [9.33, 4.157, 22.159], [1.084, 3.863, 19.357], [7.963, 7.66, 23.633], [7.963, 0.658, 23.631], [9.086, 0.666, 19.938], [7.72, 9.449, 19.477], [4.081, 0.661, 22.155], [-0.3, 0.726, 17.979], [5.192, 9.41, 21.867], [2.174, 2.831, 15.394], [7.914, 5.912, 21.673], [6.492, 0.538, 19.794], [7.387, 9.122, 14.609], [0.446, 8.822, 18.314], [8.406, 2.562, 16.494], [1.136, 7.731, 20.193], [0.736, 8.93, 16.89], [6.444, 4.242, 19.82], [3.308, 5.452, 17.914], [2.707, 9.132, 12.946], [8.605, 3.822, 16.094], [7.032, 5.329, 16.123], [0.502, 2.5, 17.122], [9.229, 7.717, 19.82], [0.08, 7.575, 19.217], [2.558, 7.002, 12.778], [8.447, 5.711, 17.779], [1.268, 3.294, 16.246], [2.133, 5.79, 19.651], [0.543, 10.199, 16.471], [5.958, 5.976, 18.028], [4.139, 2.405, 15.737]]}, "run_times": ["melt and quench of 2 cells with the learned potential PET-MAD, 64 runs (164 atoms): 3,859 to 5,714 s each on 4 vCPUs (AMD EPYC, Intel Xeon).", "r²SCAN relaxation, 127 runs (164 atoms): 118 to 786 s each on 16 vCPUs (AMD EPYC, Intel Xeon).", "HSE06 single point, 4 runs (164 atoms): 453 to 815 s each on 16 vCPUs (AMD EPYC, Intel Xeon)."]}